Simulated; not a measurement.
{"formula": "SrFeSn(PO4)3", "space_group": "R-3", "property": "lattice thermal conductivity", "of": {"temperature_K": 300}, "method": {"name": "harmonic phonons by finite displacements in r²SCAN+U", "program": "Our DFT code for the forces and phonopy 4.13 for the interpolation, with our own scripts for the force constants and sums", "known_error": "In our tests of r²SCAN, 11 of 136 crystals with a measured structure had an imaginary mode, and in 7 crystals whose lowest mode was at 20i to 73i cm⁻¹, VASP's lay within 9 cm⁻¹ of it."}, "notes": ["Wavevectors q are in the reciprocal axes of the conventional cell.", "The values leave out spin–orbit coupling.", "The remaining notes are on the crystal's structure and ground state.", "In our tests on oxides, the gap in r²SCAN with a U missed measured ones by 0.5 eV on average, and was about as often too wide as too narrow.", "r²SCAN+U can choose the wrong magnetic order, or give one to a crystal that really has none."], "caution": "Some of these results are doubtful; see the notes after them.", "structure": {"cell": {"a": 8.45, "c": 22.947}, "sites": [["Sr", "3a", 0, 0, 0], ["Sr", "3b", 0, 0, 0.5], ["Fe", "6c", 0, 0, 0.1513], ["Sn", "6c", 0, 0, 0.3516], ["P", "18f", 0.0024, 0.292, 0.7513], ["O", "18f", 0.0134, 0.2108, 0.6924], ["O", "18f", 0.0203, 0.829, 0.5885], ["O", "18f", 0.062, 0.8417, 0.1981], ["O", "18f", 0.0618, 0.8566, 0.9071]], "relaxed_in": "r²SCAN+U (U = 2.5 eV on Fe)", "starting_structure": "a calculated one from the Open Quantum Materials Database"}, "values": {"conductivity_W_per_m_K": null}, "ground_state": {"method": "r²SCAN+U", "program": "our DFT code", "energy_above_hull_meV_per_atom": 6, "magnetic_order": "antiferromagnetic"}, "notes_on_the_results": {"notes": ["No conductivity was calculated, since the Boltzmann equation needs every phonon to be real.", "There are imaginary modes at 2 of the 4 wavevectors that were calculated. The lowest calculated mode is 37i cm⁻¹ at q = (0, 1/2, 1). It has 55% of its kinetic energy on Sr and 35% on O, and moves the atoms mostly perpendicular to c. Sr moves furthest. So the crystal would distort at 0 K, unless zero-point motion prevents it. Heat can make such a structure stable, which harmonic phonons can't show.", "The remaining notes are on the crystal's structure and ground state.", "Started from a learned potential's guess instead, DFT relaxes the crystal into another form, with space group R-3 and 13.02 Å³ per atom, which is 3 meV per atom lower."]}, "run_times": {"this_property": ["Our DFT code, r²SCAN+U single point, 169 runs (spin-polarised): from 37 s (36 atoms, 4×4×4 k-mesh) to 2.8 min (72 atoms, 32 k-points) on 16 vCPUs, summing to 4.1 h.", "Our DFT code, PBEsol+U single point (36 atoms, 25 k-points, spin-polarised): 27 s on 4 vCPUs (AMD EPYC).", "Our DFT code, PBEsol+U single point (36 atoms, 98 k-points, spin-polarised): 28 s on 16 vCPUs (AMD EPYC).", "Our DFT code, PBEsol+U relaxation (36 atoms, 25 k-points, spin-polarised, 7 steps): 25 s on 16 vCPUs (AMD EPYC).", "Our DFT code, PBEsol+U single point with band energies, 3 runs (36 atoms, 98 k-points, spin-polarised): from 46 s (bands at 15 k-points) to 75 s (bands at 62 k-points) on 16 vCPUs (AMD EPYC), summing to 3.2 min.", "Our DFT code, PBEsol+U DFPT permittivity and Born charges with their ground state (36 atoms, 50 k-points, further k-points of its own for the field's response, spin-polarised): 85 s on 16 vCPUs (AMD EPYC).", "phonopy, phonon spectrum and thermal properties from given force constants (36 atoms): 21 s on 4 vCPUs (AMD EPYC).", "phonopy, phonon density of states from given force constants (36 atoms): 8 s on 4 vCPUs (AMD EPYC).", "Together these used 67 vCPU-hours."]}}